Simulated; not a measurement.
{"formula": "Y4Ru3Pd", "space_group": "P4/mmm", "property": "electric field gradients and quadrupole couplings", "method": {"name": "r²SCAN", "program": "our DFT code", "known_error": "In our tests on 74 crystals, 83 quadrupole couplings of various elements lay typically 10% from the measured ones, and within 25% four times in five, though small ones can be far off."}, "notes": ["The gradients are for atoms at rest. Vzz is the tensor's principal value of largest size. A coupling is the size of eQVzz/h, for the isotope's tabulated quadrupole moment Q (Stone, IAEA, INDC(NDS)-0833, 2021). A site's number counts its element's sites in the structure's order.", "The gradient at Pd is what is left of large parts that cancel. In our repeats of gradients over 0.3 × 10²¹ V/m² that passed our other checks, our DFT code's and VASP's sizes differed by over a quarter at 3 of 36 sites of Pd and 12 of 55 of Pt."], "caution": "Some of these results are doubtful; see the notes after them.", "values": {"sites": {"Y": {"Vzz_1e21_V_per_m2": 0.79, "asymmetry": 0.89}, "Ru1": {"Vzz_1e21_V_per_m2": -0.02}, "Ru2": {"Vzz_1e21_V_per_m2": -3.61, "asymmetry": 0.0, "isotope": "101Ru", "quadrupole_coupling_size_MHz": 40.2, "highest_NQR_line_MHz": 12.1}, "Ru3": {"Vzz_1e21_V_per_m2": 4.43, "asymmetry": 0.0, "isotope": "101Ru", "quadrupole_coupling_size_MHz": 49.3, "highest_NQR_line_MHz": 14.8}, "Pd": {"Vzz_1e21_V_per_m2": 1.17, "asymmetry": 0.0, "Vzz_axis": "along c", "isotope": "105Pd", "quadrupole_coupling_size_MHz": 18.7, "highest_NQR_line_MHz": 5.62}}}, "structure": {"cell": {"a": 4.83, "c": 6.823}, "sites": [["Y", "4i", 0, 0.5, 0.2452], ["Ru", "1a", 0, 0, 0], ["Ru", "1b", 0, 0, 0.5], ["Ru", "1c", 0.5, 0.5, 0], ["Pd", "1d", 0.5, 0.5, 0.5]], "relaxed_in": "r²SCAN", "starting_structure": "a calculated one from the Alexandria database"}, "ground_state": {"method": "r²SCAN", "program": "our DFT code", "energy_above_hull_meV_per_atom": 18, "magnetic_order": "none"}, "notes_on_the_results": {"notes": ["At Pd, a coarser mesh of k-points changes the gradient by 7%.", "By Löwdin's projections, Pd's d orbitals hold 9.31 electrons, and dxy + dx²−y² − (dxz + dyz)/2 − dz² is +0.02, with z along the axis of Vzz. These counts move charge from anions to cations, so they compare only between sites with like neighbours, and to about 0.03 electron. A positive imbalance makes Vzz more positive, but uneven p orbitals, which aren't counted, often outweigh it.", "At Y, Ru1, Ru2 and Ru3, a coarser mesh of k-points may change the gradient by up to a quarter, or by 0.04 × 10²¹ V/m² where it is small.", "At Ru1 the asymmetry comes out as 0.00, and 101Ru's coupling and highest NQR line as 0.247 and 0.074 MHz. Only Vzz is given as a value, and it shows only that the gradient is near zero, since in a metal so small a one may be mostly the k-mesh's noise.", "Where the asymmetry is near 1, Vzz's sign and axis say little.", "The remaining notes are on the crystal's structure and ground state.", "Another structure of this formula, one built by analogy with a form of Y₄PdAg₃, in space group P4/mmm too but with its atoms arranged differently, lies 6 meV per atom below the crystal."]}, "run_times": {"this_property": ["Our DFT code, r²SCAN single point with electric field gradients (8 atoms, 2,592 k-points): 16 s on 16 vCPUs (AMD EPYC).", "Our DFT code, r²SCAN single point with electric field gradients (8 atoms, 1,210 k-points): 32 s on 4 vCPUs (AMD EPYC).", "Our DFT code, r²SCAN single point (8 atoms, 500 k-points): 17 s on 4 vCPUs (AMD EPYC).", "Together these used 7.5 vCPU-minutes."]}}